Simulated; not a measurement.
{"formula": "Cu3Ag", "space_group": "C2/m", "property": "Bader charges", "method": {"name": "r²SCAN, with Bader's analysis of the density", "program": "our DFT code", "known_error": "In our tests on over 100 crystals, our DFT code's and VASP's mean charges of an element differed by 0.01 e in the median, and by about 0.3 e at most, in perchlorates, where our DFT code's match a calculation with all the electrons."}, "notes": ["A Bader charge is not an oxidation state: in a salt it's usually smaller, and in an alloy it also counts how the atoms share the space.", "Our own script averages the atoms' charges, and gives any maximum of the density on a bond between two like atoms of a non-metal or metalloid to those atoms.", "Electrons between the atoms, as in an electride, count as an atom's unless the density has a maximum there."], "caution": "The crystal's structure or ground state is in some doubt; see the notes after the results.", "structure": {"cell": {"a": 10.681, "b": 2.698, "c": 8.843, "beta": 125.48}, "sites": [["Cu", "4i", 0.1117, 0, 0.1713], ["Cu", "4i", 0.1553, 0, 0.7248], ["Cu", "4i", 0.3729, 0, 0.0591], ["Ag", "4i", 0.3908, 0, 0.5642]], "relaxed_in": "r²SCAN", "starting_structure": "a calculated one from the Open Quantum Materials Database"}, "values": {"mean_charges_e": {"Cu": 0.03, "Ag": -0.08}, "mean_basin_volumes_Å3": {"Cu": 11.9, "Ag": 16.1}}, "ground_state": {"method": "r²SCAN", "program": "our DFT code", "energy_above_hull_meV_per_atom": 77, "magnetic_order": "none"}, "notes_on_the_results": {"notes": ["The remaining notes are on the crystal's structure and ground state.", "Another structure of this formula, one from OQMD in space group P4/nmm, lies 19 meV per atom below the crystal."]}, "run_times": {"this_property": ["Our DFT code, r²SCAN single point with Bader charges (8 atoms, 864 k-points): 16 s on 16 vCPUs (AMD EPYC)."]}}